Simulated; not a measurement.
{"formula": "MnRuAs4", "space_group": "P2/m", "property": "magnetic moments under pressure", "method": {"name": "r²SCAN, from cells of slightly less and more volume with the shape and atoms relaxed, at 0 K", "program": "dft", "known_error": "In our tests of r²SCAN on three strongly magnetic metals, the net moment's fall with pressure was within 12% of the measured one in two of them, but three times too small in YFe₂, and in 29 crystals whose d ln m/d ln V was 1 or more, another meta-GGA found no magnetic order in half, and typically differed by a factor of two in the rest."}, "notes": ["The remaining notes are on the crystal's structure and ground state.", "r²SCAN can give a metal moments that are too large, or that the real one lacks, and can choose the wrong order."], "caution": "The crystal's structure or ground state is in some doubt; see the notes after the results.", "values": {"log_moment_slope_with_log_volume": 1.96, "hydrostatic_bulk_modulus_GPa": 94.6}, "structure": {"cell": {"a": 5.41, "b": 3.07, "c": 6.217, "beta": 90.08}, "sites": [["Mn", "1a", 0, 0, 0], ["Ru", "1h", 0.5, 0.5, 0.5], ["As", "2m", 0.1734, 0, 0.6292], ["As", "2n", 0.3272, 0.5, 0.1326]], "relaxed_in": "r²SCAN", "starting_structure": "a calculated one from the Open Quantum Materials Database"}, "ground_state": {"method": "r²SCAN", "program": "dft", "energy_above_hull_meV_per_atom": 44, "magnetic_order": "antiferromagnetic"}, "notes_on_the_results": {"notes": ["With 2% less and more volume (steps of 0.02 in ln V), and the shape and atoms relaxed, in the same magnetic order, the pressure changes by +1.97 and −1.82 GPa, which is a bulk modulus of 94.6 GPa. Each 1% of volume changes a by 0.16%, b by 0.56% and c by 0.28%, and the angles too.", "The integral of the spin density's size, which is 0.62 μB per atom, changes by −4.12% when squeezed and by +3.72% when stretched, so d ln m/d ln V is 1.96.", "The remaining notes are on the crystal's structure and ground state.", "A non-collinear magnetic order, of which none was calculated, is likely to be lower."]}, "run_times": {"this_property": ["r²SCAN relaxation in a fixed cell, 7 runs (12 atoms, 420 k-points, spin-polarised): from 21 s (1 step) to 75 s (4 steps) on 16 vCPUs, summing to 5.5 min."]}}